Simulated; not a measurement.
{"material": "amorphous Hf₀.₉Al₀.₁O₁.₉₅ on Ge", "family": "amorphous insulators on silicon, germanium and other cubic channels", "design": {"channel": "Ge", "host": "Hf", "guest": "Al", "share": 0.1, "nitrogen": 0}, "what": "one periodic stack of amorphous Hf₀.₉Al₀.₁O₁.₉₅ and Ge(001), with two interfaces", "formula": "Al4Hf38Ge88O98", "method": "A stack is periodic, with two abrupt interfaces on Ge(001), and has no native oxide, interlayer, hydrogen or fixed charge. The insulator has just enough extra anions to take the electrons of the faces' cut bonds. The insulator was melted and quenched between the faces by the learned potential PET-MAD, with every mass set to 25 u, under restraints that keep the channel whole, its back bonds free of anions, the anions apart and the film unpolarised. Then r²SCAN relaxed it for up to about eight steps at one k-point, with the channel's inner planes held, and lined up the two sides by the potentials at their atoms. The insulator's edges are medians over 6 cells of the glass alone, which PET-MAD quenched and r²SCAN relaxed. They are from PBE0 with 1/ε∞ of exact exchange, in one snapshot of PET-MAD's zero-point and 300 K vibrations. The channel's edges are HSE06's at r²SCAN's lattice, with the valence edge raised as spin–orbit coupling raises r²SCAN's. The code is our DFT code, but for the channel's lattice and spin–orbit shift and the glass's ε∞, which are VASP's.", "check_against_measurements": {"summary": "This method failed its check, against internal photoemission from one group on 12 channels and photoemission from seven groups on silicon. Between channels, a change in the insulator's conduction edge over the channel's valence edge was 0.68 eV off (root mean square), where 0.5 was allowed and predicting no change gives 0.70. A change of insulator was 0.69 eV off for electrons, against 0.64, and 0.87 for holes, against 0.92. Without silica, both were about twice as far off as predicting no change. Against internal photoemission, the conduction edges of insulators other than silica lay 0.5 eV too low on silicon, on average, and 0.5 eV too high on germanium. Barriers for holes were 0.7 eV too high on average, and Al₂O₃'s and HfO₂'s on silicon 0.9 to 2.3 eV too high. Nine of the alloy channels weren't compared, SiGe among them. The channel's gap, which the barrier for electrons subtracts, is unchecked, as are the density, the permittivity and the bonds.", "properties": {}}, "caveats": ["The potential feels no long-range field, and it sets where the ions near the interface end up, and so the interface's dipole. Melting eight pairs again in r²SCAN moved their mean barriers by up to 0.7 eV, and the standard errors leave that out.", "A stack has a gap if r²SCAN gives it over 0.3 eV at its one k-point. The others are averaged in, and the mean is unsound if they are the majority.", "By our own rule, a cell is partly crystallised if its cations' strongest Bragg peak is over half a perfect crystal's. Glassy ones have 0.15 to 0.4 of it, and some lie between.", "The hybrid's gaps of these glasses can miss those of real films by about 2 eV either way. Silica's is 9.9 eV against a measured 8.9 (Afanas'ev and Stesmans, 2000)."], "against_photoemission": "This very pair wasn't compared. In the check's HfO₂ on Ge, the insulator's conduction edge over the channel's valence edge is 0.52 eV above one group's measured value, and the barrier for holes is within 0.1 eV of what follows from that group's gap of the insulator. This design may miss by another amount.", "this_stack": {"electron_barrier_ev": 3.734, "hole_barrier_ev": 1.714, "r2scan_gap_at_one_k_point_ev": 0.122}, "mean_of_all_stacks": {"electron_barrier_ev": 2.738, "hole_barrier_ev": 2.711, "percent_with_a_gap": 80.0}, "partly_crystallised": false, "strongest_bragg_peak_of_the_cations": 0.197, "mean_atom_of_the_channel_faces": {"bonds_to_insulator_anions": 1.812, "bonds_to_insulator_cations": 0.0, "bonds_along_the_face": 0.125, "share_with_under_four_bonds": 0.062}, "largest_force_left_ev_angstrom": 0.047, "quench_ps": 13.8, "structure_from_learned_potential": {"lattice_angstrom": [[11.361, 0.0, 0.0], [0.0, 11.361, 0.0], [0.0, 0.0, 30.986]], "sites_fractional": [["Ge", 0.0301, 0.0152, 0.4491], ["Ge", 0.234, 0.2222, 0.4605], ["Ge", 0.974, 0.4657, 0.467], ["Ge", 0.2564, 0.7583, 0.4738], ["Ge", 0.4683, 0.9672, 0.4564], ["Ge", 0.7549, 0.2481, 0.4661], ["Ge", 0.5099, 0.5141, 0.4636], ["Ge", 0.7277, 0.7172, 0.4634], ["Ge", 0.1219, 0.3691, 0.4169], ["Ge", 0.3682, 0.1145, 0.4112], ["Ge", 0.1397, 0.8604, 0.4121], ["Ge", 0.3679, 0.6285, 0.4178], ["Ge", 0.6203, 0.3685, 0.4179], ["Ge", 0.8713, 0.1251, 0.413], ["Ge", 0.6207, 0.8609, 0.4148], ["Ge", 0.8729, 0.6143, 0.4171], ["Ge", 0.9974, 0.2502, 0.3676], ["Ge", 0.2457, 0.9951, 0.3648], ["Ge", 0.9973, 0.7451, 0.3697], ["Ge", 0.248, 0.4988, 0.3707], ["Ge", 0.498, 0.2468, 0.3693], ["Ge", 0.7451, 0.9951, 0.3694], ["Ge", 0.4954, 0.7424, 0.3676], ["Ge", 0.7465, 0.4933, 0.3693], ["Ge", 0.125, 0.125, 0.3208], ["Ge", 0.375, 0.375, 0.3208], ["Ge", 0.125, 0.625, 0.3208], ["Ge", 0.375, 0.875, 0.3208], ["Ge", 0.625, 0.125, 0.3208], ["Ge", 0.875, 0.375, 0.3208], ["Ge", 0.625, 0.625, 0.3208], ["Ge", 0.875, 0.875, 0.3208], ["Ge", 0.0, 0.0, 0.275], ["Ge", 0.25, 0.25, 0.275], ["Ge", 0.0, 0.5, 0.275], ["Ge", 0.25, 0.75, 0.275], ["Ge", 0.5, 0.0, 0.275], ["Ge", 0.75, 0.25, 0.275], ["Ge", 0.5, 0.5, 0.275], ["Ge", 0.75, 0.75, 0.275], ["Ge", 0.125, 0.375, 0.2292], ["Ge", 0.375, 0.125, 0.2292], ["Ge", 0.125, 0.875, 0.2292], ["Ge", 0.375, 0.625, 0.2292], ["Ge", 0.625, 0.375, 0.2292], ["Ge", 0.875, 0.125, 0.2292], ["Ge", 0.625, 0.875, 0.2292], ["Ge", 0.875, 0.625, 0.2292], ["Ge", 0.0, 0.25, 0.1833], ["Ge", 0.25, 0.0, 0.1833], ["Ge", 0.0, 0.75, 0.1833], ["Ge", 0.25, 0.5, 0.1833], ["Ge", 0.5, 0.25, 0.1833], ["Ge", 0.75, 0.0, 0.1833], ["Ge", 0.5, 0.75, 0.1833], ["Ge", 0.75, 0.5, 0.1833], ["Ge", 0.125, 0.125, 0.1375], ["Ge", 0.375, 0.375, 0.1375], ["Ge", 0.125, 0.625, 0.1375], ["Ge", 0.375, 0.875, 0.1375], ["Ge", 0.625, 0.125, 0.1375], ["Ge", 0.875, 0.375, 0.1375], ["Ge", 0.625, 0.625, 0.1375], ["Ge", 0.875, 0.875, 0.1375], ["Ge", 0.0047, 0.9971, 0.0904], ["Ge", 0.2446, 0.2555, 0.0918], ["Ge", 0.0041, 0.4986, 0.0894], ["Ge", 0.2501, 0.7484, 0.0911], ["Ge", 0.501, 0.0073, 0.0915], ["Ge", 0.7473, 0.2524, 0.0892], ["Ge", 0.5065, 0.4949, 0.0945], ["Ge", 0.756, 0.7523, 0.0917], ["Ge", 0.134, 0.383, 0.0405], ["Ge", 0.3846, 0.146, 0.0488], ["Ge", 0.1441, 0.883, 0.043], ["Ge", 0.3795, 0.6153, 0.0517], ["Ge", 0.6267, 0.3856, 0.043], ["Ge", 0.8808, 0.1302, 0.0466], ["Ge", 0.6399, 0.8932, 0.0486], ["Ge", 0.8866, 0.6315, 0.0457], ["Ge", 0.0211, 0.2304, 0.9994], ["Ge", 0.2594, 0.0339, 0.0008], ["Ge", 0.9984, 0.7725, 0.0002], ["Ge", 0.3064, 0.4691, 0.9994], ["Ge", 0.4669, 0.2994, 0.9991], ["Ge", 0.7838, 0.991, 0.9963], ["Ge", 0.5141, 0.7488, 0.0172], ["Ge", 0.7323, 0.5417, 0.0006], ["O", 0.2941, 0.111, 0.6661], ["Hf", 0.3287, 0.9555, 0.6994], ["Hf", 0.3516, 0.2824, 0.6603], ["Hf", 0.4751, 0.1989, 0.8911], ["O", 0.8567, 0.9317, 0.8463], ["O", 0.5039, 0.5617, 0.9201], ["O", 0.4208, 0.8401, 0.9882], ["O", 0.6808, 0.8726, 0.6328], ["Hf", 0.7133, 0.7188, 0.6696], ["Hf", 0.3862, 0.3475, 0.5547], ["O", 0.8597, 0.3596, 0.4864], ["O", 0.1333, 0.9954, 0.579], ["O", 0.077, 0.7254, 0.7291], ["O", 0.9485, 0.8677, 0.5845], ["O", 0.0033, 0.9616, 0.9172], ["Hf", 0.527, 0.6392, 0.8], ["O", 0.1804, 0.4817, 0.7619], ["O", 0.2934, 0.267, 0.5091], ["O", 0.2609, 0.5477, 0.9523], ["O", 0.0268, 0.9179, 0.6689], ["O", 0.4754, 0.2767, 0.7929], ["O", 0.8729, 0.8627, 0.9956], ["O", 0.4898, 0.9502, 0.672], ["O", 0.963, 0.2208, 0.948], ["O", 0.4044, 0.6628, 0.847], ["O", 0.3093, 0.2269, 0.597], ["Hf", 0.47, 0.9583, 0.8051], ["O", 0.959, 0.3095, 0.7763], ["O", 0.9593, 0.914, 0.7683], ["Al", 0.1884, 0.6741, 0.9316], ["O", 0.9595, 0.5606, 0.7772], ["O", 0.744, 0.3154, 0.6728], ["Hf", 0.1284, 0.8461, 0.773], ["O", 0.7727, 0.7557, 0.7871], ["Hf", 0.9631, 0.0288, 0.552], ["O", 0.3148, 0.5688, 0.6686], ["Hf", 0.6274, 0.3701, 0.8141], ["O", 0.6537, 0.5379, 0.6578], ["O", 0.5355, 0.1921, 0.6735], ["O", 0.0469, 0.7222, 0.9483], ["O", 0.5834, 0.817, 0.9219], ["O", 0.2066, 0.6889, 0.7956], ["O", 0.764, 0.5317, 0.9463], ["O", 0.6842, 0.2775, 0.76], ["O", 0.7834, 0.0355, 0.9398], ["O", 0.4073, 0.3334, 0.7187], ["Hf", 0.7743, 0.819, 0.5702], ["Hf", 0.6631, 0.0116, 0.6756], ["O", 0.3986, 0.5681, 0.7576], ["O", 0.6147, 0.2612, 0.8644], ["O", 0.1306, 0.1212, 0.001], ["Hf", 0.6179, 0.0696, 0.5508], ["O", 0.9696, 0.2043, 0.5612], ["O", 0.4835, 0.4676, 0.8301], ["O", 0.2828, 0.9165, 0.8022], ["O", 0.5158, 0.8071, 0.78], ["Al", 0.941, 0.0469, 0.821], ["O", 0.0111, 0.4826, 0.5214], ["Hf", 0.7557, 0.9242, 0.7742], ["O", 0.4529, 0.6861, 0.5933], ["O", 0.9498, 0.6485, 0.8537], ["O", 0.3755, 0.1135, 0.8403], ["O", 0.3975, 0.0634, 0.752], ["Hf", 0.9251, 0.3125, 0.8376], ["Hf", 0.9137, 0.3639, 0.5577], ["O", 0.4612, 0.456, 0.5121], ["Hf", 0.9827, 0.0228, 0.7154], ["Hf", 0.4752, 0.5759, 0.6403], ["Hf", 0.2441, 0.6288, 0.7257], ["Hf", 0.0928, 0.3548, 0.7246], ["Al", 0.9281, 0.0935, 0.9181], ["O", 0.9693, 0.9552, 0.4956], ["O", 0.088, 0.0885, 0.8192], ["O", 0.2875, 0.8012, 0.7247], ["Al", 0.9794, 0.6067, 0.7228], ["O", 0.0202, 0.1915, 0.7107], ["O", 0.3752, 0.3385, 0.9015], ["O", 0.6226, 0.0399, 0.7438], ["O", 0.7937, 0.7529, 0.5119], ["O", 0.4196, 0.8866, 0.8622], ["Hf", 0.6516, 0.6492, 0.9156], ["O", 0.6591, 0.6414, 0.852], ["O", 0.7897, 0.0005, 0.5562], ["O", 0.6404, 0.9667, 0.828], ["O", 0.6047, 0.8747, 0.5587], ["O", 0.8223, 0.0912, 0.6921], ["O", 0.8522, 0.0948, 0.776], ["Hf", 0.8391, 0.2486, 0.7263], ["Hf", 0.5013, 0.8473, 0.6118], ["Hf", 0.3481, 0.4041, 0.7815], ["O", 0.2746, 0.4578, 0.5865], ["O", 0.671, 0.1076, 0.6167], ["O", 0.4755, 0.3889, 0.6258], ["Hf", 0.0987, 0.8453, 0.6191], ["O", 0.3189, 0.0375, 0.9494], ["O", 0.222, 0.265, 0.7667], ["Hf", 0.528, 0.1977, 0.7387], ["O", 0.5358, 0.2376, 0.566], ["O", 0.7849, 0.6828, 0.612], ["O", 0.9015, 0.1513, 0.8657], ["O", 0.1649, 0.004, 0.738], ["Hf", 0.9597, 0.8173, 0.8839], ["O", 0.7443, 0.8687, 0.7107], ["O", 0.0942, 0.5333, 0.6932], ["O", 0.7637, 0.3807, 0.593], ["O", 0.8517, 0.6195, 0.6926], ["O", 0.5382, 0.052, 0.4944], ["O", 0.2576, 0.4478, 0.8347], ["O", 0.791, 0.4214, 0.8377], ["Hf", 0.6273, 0.2779, 0.6216], ["O", 0.3653, 0.8734, 0.4827], ["Hf", 0.3679, 0.5048, 0.884], ["O", 0.6256, 0.6609, 0.9907], ["Hf", 0.2749, 0.7822, 0.8503], ["O", 0.7934, 0.7881, 0.9069], ["Hf", 0.1534, 0.5087, 0.6282], ["O", 0.6616, 0.5304, 0.7797], ["O", 0.0955, 0.8391, 0.8408], ["O", 0.1219, 0.121, 0.4769], ["Hf", 0.1042, 0.5483, 0.8249], ["O", 0.1913, 0.3472, 0.6691], ["O", 0.1905, 0.6235, 0.8785], ["O", 0.0397, 0.4148, 0.8596], ["O", 0.2759, 0.894, 0.6371], ["O", 0.2751, 0.7975, 0.9184], ["Hf", 0.2875, 0.0562, 0.6023], ["Hf", 0.2426, 0.1077, 0.7944], ["O", 0.6225, 0.6121, 0.4811], ["Hf", 0.4242, 0.9063, 0.927], ["O", 0.9816, 0.4451, 0.6124], ["Hf", 0.8114, 0.6052, 0.8134], ["O", 0.5339, 0.7239, 0.6692], ["O", 0.4416, 0.0032, 0.5829], ["O", 0.7257, 0.1909, 0.5162], ["O", 0.5236, 0.2261, 0.956], ["Hf", 0.8226, 0.4672, 0.6522], ["O", 0.922, 0.4005, 0.7036], ["Hf", 0.6933, 0.934, 0.8905], ["O", 0.12, 0.6758, 0.6175], ["O", 0.5472, 0.0337, 0.9092]]}, "structure_after_r2scan": {"lattice_angstrom": [[11.361, 0.0, 0.0], [0.0, 11.361, 0.0], [0.0, 0.0, 30.986]], "sites_fractional": [["Ge", 0.0285, 0.0217, 0.4478], ["Ge", 0.2371, 0.2275, 0.4574], ["Ge", 0.9715, 0.4669, 0.4663], ["Ge", 0.2629, 0.7654, 0.4731], ["Ge", 0.4743, 0.9756, 0.454], ["Ge", 0.7546, 0.2481, 0.4651], ["Ge", 0.5093, 0.5134, 0.4632], ["Ge", 0.7288, 0.7215, 0.4613], ["Ge", 0.1209, 0.3739, 0.4156], ["Ge", 0.3701, 0.1194, 0.4088], ["Ge", 0.1366, 0.8612, 0.412], ["Ge", 0.3679, 0.6279, 0.4162], ["Ge", 0.6199, 0.3679, 0.4163], ["Ge", 0.8703, 0.1287, 0.4105], ["Ge", 0.6238, 0.8659, 0.4133], ["Ge", 0.8739, 0.616, 0.4159], ["Ge", 0.9987, 0.2526, 0.367], ["Ge", 0.2462, 0.9946, 0.3654], ["Ge", 0.9978, 0.7455, 0.3687], ["Ge", 0.2481, 0.5004, 0.3693], ["Ge", 0.4991, 0.2482, 0.3674], ["Ge", 0.7469, 0.9966, 0.3677], ["Ge", 0.4961, 0.7448, 0.368], ["Ge", 0.7467, 0.4941, 0.3693], ["Ge", 0.125, 0.125, 0.3208], ["Ge", 0.375, 0.375, 0.3208], ["Ge", 0.125, 0.625, 0.3208], ["Ge", 0.375, 0.875, 0.3208], ["Ge", 0.625, 0.125, 0.3208], ["Ge", 0.875, 0.375, 0.3208], ["Ge", 0.625, 0.625, 0.3208], ["Ge", 0.875, 0.875, 0.3208], ["Ge", 0.0, 0.0, 0.275], ["Ge", 0.25, 0.25, 0.275], ["Ge", 0.0, 0.5, 0.275], ["Ge", 0.25, 0.75, 0.275], ["Ge", 0.5, 0.0, 0.275], ["Ge", 0.75, 0.25, 0.275], ["Ge", 0.5, 0.5, 0.275], ["Ge", 0.75, 0.75, 0.275], ["Ge", 0.125, 0.375, 0.2292], ["Ge", 0.375, 0.125, 0.2292], ["Ge", 0.125, 0.875, 0.2292], ["Ge", 0.375, 0.625, 0.2292], ["Ge", 0.625, 0.375, 0.2292], ["Ge", 0.875, 0.125, 0.2292], ["Ge", 0.625, 0.875, 0.2292], ["Ge", 0.875, 0.625, 0.2292], ["Ge", 0.0, 0.25, 0.1833], ["Ge", 0.25, 0.0, 0.1833], ["Ge", 0.0, 0.75, 0.1833], ["Ge", 0.25, 0.5, 0.1833], ["Ge", 0.5, 0.25, 0.1833], ["Ge", 0.75, 0.0, 0.1833], ["Ge", 0.5, 0.75, 0.1833], ["Ge", 0.75, 0.5, 0.1833], ["Ge", 0.125, 0.125, 0.1375], ["Ge", 0.375, 0.375, 0.1375], ["Ge", 0.125, 0.625, 0.1375], ["Ge", 0.375, 0.875, 0.1375], ["Ge", 0.625, 0.125, 0.1375], ["Ge", 0.875, 0.375, 0.1375], ["Ge", 0.625, 0.625, 0.1375], ["Ge", 0.875, 0.875, 0.1375], ["Ge", 0.0036, 0.9969, 0.0901], ["Ge", 0.2438, 0.2542, 0.0911], ["Ge", 0.0014, 0.4995, 0.0895], ["Ge", 0.249, 0.7494, 0.0907], ["Ge", 0.4999, 0.0071, 0.0915], ["Ge", 0.7459, 0.2529, 0.0892], ["Ge", 0.505, 0.4956, 0.0936], ["Ge", 0.7539, 0.7533, 0.0913], ["Ge", 0.1289, 0.3817, 0.0404], ["Ge", 0.3823, 0.1422, 0.0477], ["Ge", 0.1382, 0.8806, 0.0418], ["Ge", 0.3734, 0.6129, 0.0506], ["Ge", 0.6215, 0.3818, 0.0415], ["Ge", 0.8743, 0.1247, 0.0465], ["Ge", 0.6333, 0.8893, 0.0477], ["Ge", 0.8788, 0.6283, 0.0448], ["Ge", 0.0145, 0.2269, 0.9998], ["Ge", 0.2538, 0.0327, 0.9989], ["Ge", 0.9895, 0.7698, 0.9992], ["Ge", 0.2984, 0.4677, 0.9975], ["Ge", 0.4604, 0.2963, 0.9969], ["Ge", 0.7764, 0.9862, 0.9949], ["Ge", 0.506, 0.7468, 0.0155], ["Ge", 0.7239, 0.5404, 0.9984], ["O", 0.2778, 0.1083, 0.662], ["Hf", 0.3137, 0.9539, 0.6966], ["Hf", 0.3354, 0.2803, 0.6582], ["Hf", 0.4619, 0.1941, 0.8877], ["O", 0.8453, 0.9325, 0.8462], ["O", 0.4909, 0.5586, 0.9182], ["O", 0.4104, 0.8342, 0.9858], ["O", 0.6671, 0.8713, 0.6299], ["Hf", 0.6985, 0.716, 0.6669], ["Hf", 0.383, 0.3501, 0.555], ["O", 0.8574, 0.3613, 0.4826], ["O", 0.1282, 0.9939, 0.5724], ["O", 0.057, 0.7292, 0.7274], ["O", 0.9418, 0.8651, 0.58], ["O", 0.9909, 0.9575, 0.918], ["Hf", 0.5073, 0.6361, 0.7984], ["O", 0.1622, 0.4802, 0.7604], ["O", 0.2973, 0.2766, 0.5046], ["O", 0.2507, 0.5455, 0.9505], ["O", 0.0262, 0.9243, 0.6611], ["O", 0.4562, 0.2745, 0.7905], ["O", 0.8635, 0.8579, 0.9938], ["O", 0.4754, 0.949, 0.6688], ["O", 0.9512, 0.2154, 0.9493], ["O", 0.3846, 0.6589, 0.8455], ["O", 0.3009, 0.2262, 0.5928], ["Hf", 0.4552, 0.9524, 0.8027], ["O", 0.9459, 0.3092, 0.7745], ["O", 0.9387, 0.9225, 0.7626], ["Al", 0.1757, 0.6713, 0.9301], ["O", 0.942, 0.5613, 0.7749], ["O", 0.7344, 0.3087, 0.6708], ["Hf", 0.1073, 0.8478, 0.7722], ["O", 0.7598, 0.7595, 0.7859], ["Hf", 0.9529, 0.0317, 0.5516], ["O", 0.2999, 0.5696, 0.6664], ["Hf", 0.6103, 0.3688, 0.8109], ["O", 0.6395, 0.5348, 0.6543], ["O", 0.5191, 0.1916, 0.6713], ["O", 0.0347, 0.7181, 0.9475], ["O", 0.5692, 0.8134, 0.9188], ["O", 0.1879, 0.6892, 0.7931], ["O", 0.7536, 0.5297, 0.944], ["O", 0.664, 0.2793, 0.7559], ["O", 0.7708, 0.0327, 0.9392], ["O", 0.388, 0.3306, 0.7164], ["Hf", 0.7643, 0.8203, 0.5696], ["Hf", 0.6472, 0.0072, 0.6746], ["O", 0.3797, 0.5652, 0.7558], ["O", 0.6005, 0.2557, 0.8603], ["O", 0.1334, 0.1291, 0.9989], ["Hf", 0.6094, 0.0686, 0.5511], ["O", 0.9627, 0.2066, 0.5607], ["O", 0.4664, 0.4645, 0.828], ["O", 0.2652, 0.9135, 0.7997], ["O", 0.492, 0.8012, 0.7769], ["Al", 0.924, 0.0507, 0.8212], ["O", 0.0044, 0.4856, 0.5205], ["Hf", 0.7442, 0.9278, 0.7711], ["O", 0.4403, 0.6844, 0.5895], ["O", 0.9314, 0.6473, 0.852], ["O", 0.3618, 0.1093, 0.8378], ["O", 0.3808, 0.0583, 0.749], ["Hf", 0.9053, 0.3109, 0.8355], ["Hf", 0.9051, 0.3658, 0.5583], ["O", 0.4632, 0.462, 0.5123], ["Hf", 0.9786, 0.0214, 0.7091], ["Hf", 0.4598, 0.5752, 0.6374], ["Hf", 0.2273, 0.6294, 0.7248], ["Hf", 0.0763, 0.354, 0.723], ["Al", 0.9176, 0.0904, 0.9183], ["O", 0.9585, 0.9694, 0.4933], ["O", 0.0731, 0.0786, 0.8155], ["O", 0.2707, 0.7995, 0.7196], ["Al", 0.9635, 0.6078, 0.721], ["O", 0.0044, 0.1913, 0.7075], ["O", 0.3619, 0.3337, 0.8989], ["O", 0.606, 0.0381, 0.7418], ["O", 0.7901, 0.7576, 0.5099], ["O", 0.4032, 0.8825, 0.8597], ["Hf", 0.6382, 0.6467, 0.9134], ["O", 0.6417, 0.6404, 0.8498], ["O", 0.7806, 0.0019, 0.556], ["O", 0.6256, 0.9564, 0.8253], ["O", 0.5939, 0.8749, 0.5554], ["O", 0.8085, 0.0817, 0.6944], ["O", 0.8269, 0.1054, 0.7809], ["Hf", 0.8248, 0.2439, 0.7268], ["Hf", 0.4857, 0.8458, 0.6091], ["Hf", 0.3287, 0.402, 0.7801], ["O", 0.2666, 0.4587, 0.5849], ["O", 0.6596, 0.1066, 0.616], ["O", 0.4622, 0.3868, 0.6228], ["Hf", 0.095, 0.843, 0.6127], ["O", 0.3121, 0.0371, 0.9475], ["O", 0.2045, 0.2618, 0.7647], ["Hf", 0.5099, 0.1964, 0.7368], ["O", 0.532, 0.2385, 0.5635], ["O", 0.7735, 0.6825, 0.6093], ["O", 0.895, 0.1525, 0.8667], ["O", 0.1513, 0.0016, 0.7347], ["Hf", 0.9456, 0.8146, 0.8831], ["O", 0.7231, 0.8626, 0.7083], ["O", 0.0798, 0.5362, 0.6911], ["O", 0.7539, 0.3788, 0.5913], ["O", 0.8373, 0.6177, 0.6897], ["O", 0.5398, 0.0648, 0.491], ["O", 0.2405, 0.4484, 0.8334], ["O", 0.7725, 0.4207, 0.8344], ["Hf", 0.6157, 0.2769, 0.6217], ["O", 0.3679, 0.8815, 0.4776], ["Hf", 0.3532, 0.5004, 0.8826], ["O", 0.6177, 0.6601, 0.9886], ["Hf", 0.2576, 0.7801, 0.8482], ["O", 0.779, 0.7855, 0.9048], ["Hf", 0.1452, 0.5092, 0.6275], ["O", 0.6433, 0.5317, 0.777], ["O", 0.0761, 0.837, 0.8386], ["O", 0.1273, 0.1235, 0.4722], ["Hf", 0.0854, 0.5474, 0.8233], ["O", 0.1762, 0.3463, 0.6665], ["O", 0.17, 0.6238, 0.877], ["O", 0.021, 0.4122, 0.8566], ["O", 0.2734, 0.8899, 0.6306], ["O", 0.2601, 0.7956, 0.9167], ["Hf", 0.279, 0.0558, 0.5985], ["Hf", 0.2282, 0.1045, 0.7923], ["O", 0.6209, 0.6163, 0.4745], ["Hf", 0.4117, 0.901, 0.9242], ["O", 0.9709, 0.4454, 0.6114], ["Hf", 0.7939, 0.6066, 0.811], ["O", 0.5188, 0.7229, 0.6649], ["O", 0.4346, 0.0071, 0.579], ["O", 0.7269, 0.1919, 0.5148], ["O", 0.5135, 0.225, 0.953], ["Hf", 0.8101, 0.4635, 0.6516], ["O", 0.9073, 0.3996, 0.7028], ["Hf", 0.6801, 0.9312, 0.8878], ["O", 0.1121, 0.6739, 0.6126], ["O", 0.5338, 0.03, 0.906]]}, "definitions": "The barrier for holes is the channel's valence edge less the insulator's, and that for electrons is the insulator's conduction edge less the channel's. By our own rule, the glass's valence edge passes over one filled level for every 20 anions, which in oxides usually puts it 0.2 to 0.7 eV under the highest, and with nitrogen can put it further. Its conduction edge passes over up to as many empty levels that are spread over fewer than ten atoms.", "run_times": ["r²SCAN and HSE06 on the channel's crystal in our DFT code (8 atoms): 44 s on 16 vCPUs (Intel Xeon).", "melt, quench and vibrations of the glass with PET-MAD, 6 runs (103 atoms): 2,058 to 2,235 s each on 4 vCPUs (AMD EPYC).", "r²SCAN relaxation of the glass in our DFT code, 6 runs (103 atoms): 117 to 565 s each on 16 vCPUs (AMD EPYC, Intel Xeon).", "levels of the glass in our DFT code, once with HSE06 and twice with dielectric-dependent PBE0, 6 runs (103 atoms): 446 to 1,844 s each on 16 vCPUs (AMD EPYC, Intel Xeon).", "melt and quench of the insulator on the channel with PET-MAD, 10 runs (228 atoms): 587 to 1,546 s each on 16 vCPUs (AMD EPYC, Intel Xeon).", "r²SCAN relaxation of the stack in our DFT code, 10 runs (228 atoms): 401 to 792 s each on 16 vCPUs (AMD EPYC, Intel Xeon)."]}